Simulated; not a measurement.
{"formula": "PtC4O2N2H10Cl2", "space_group": "P-1", "property": "band gap under pressure", "method": {"name": "r²SCAN+rVV10, from cells of slightly less and more volume with the shape and atoms relaxed, at 0 K", "program": "dft", "known_error": "In our tests of r²SCAN on nine mostly stiff crystals without moments, the gap's dE/d ln V was on average 1.0 eV from the measured one and its dE/dP 7 meV per GPa, though a soft crystal's error per GPa can be many times that."}, "notes": ["Its molecules, chains or layers are only weakly bound to one another, so the modulus, and any slope per GPa, is rough.", "The slopes leave out spin–orbit coupling, which can change them.", "The remaining notes are on the crystal's structure and ground state.", "In a crystal of molecules, the gap in r²SCAN+rVV10 was typically 35 to 45% narrower than by G₀W₀ in our tests.", "With spin–orbit coupling a gap in r²SCAN+rVV10 is usually too narrow, so it needn't be nearer the real one than the gap without."], "caution": "The crystal's structure or ground state is in some doubt; see the notes after the results.", "values": {"gap_slope_with_pressure_meV_per_GPa": -131, "gap_slope_with_log_volume_eV": 1.87, "least_direct_gap_slope_with_log_volume_eV": 1.83, "hydrostatic_bulk_modulus_GPa": 14.2}, "structure": {"cell": {"a": 3.906, "b": 6.787, "c": 8.593, "alpha": 76.7, "beta": 83.72, "gamma": 79.06}, "sites": [["N", "2i", 0.171, 0.8996, 0.8005], ["H", "2i", 0.0648, 0.7938, 0.5101], ["H", "2i", 0.0604, 0.3473, 0.1482], ["H", "2i", 0.1642, 0.5313, 0.6098], ["H", "2i", 0.4872, 0.6941, 0.5738], ["H", "2i", 0.4401, 0.1128, 0.7399], ["Pt", "1a", 0, 0, 0], ["C", "2i", 0.0987, 0.742, 0.7614], ["C", "2i", 0.2113, 0.6855, 0.6052], ["O", "2i", 0.3666, 0.0169, 0.6845], ["Cl", "2i", 0.3039, 0.706, 0.1523]], "relaxed_in": "r²SCAN+rVV10", "starting_structure": "a measured one from the Crystallography Open Database"}, "ground_state": {"method": "r²SCAN+rVV10", "program": "dft", "energy_above_hull_meV_per_atom": 352, "band_gap_eV": 3.08, "band_gap_with_spin_orbit_eV": 2.83, "magnetic_order": "none"}, "notes_on_the_results": {"notes": ["With 2% less and more volume (steps of 0.02 in ln V), and the shape and atoms relaxed, the pressure changes by +0.31 and −0.26 GPa, which is a bulk modulus of 14.2 GPa. Each 1% of volume changes a by 0.64%, b by 0.16% and c by 0.18%, and the angles too.", "The r²SCAN+rVV10 gap changes by −39 meV when squeezed and by +35 meV when stretched, so dE/d ln V is 1.87 eV and dE/dP is −131.1 meV per GPa.", "The least direct gap changes by −39 meV when squeezed and by +34 meV when stretched, so its dE/d ln V is 1.83 eV and its dE/dP is −128.6 meV per GPa.", "The remaining notes are on the crystal's structure and ground state.", "Its volume ends 5% smaller and its cell's a ends 7% shorter than in the measured structure from which it began. The calculation leaves out thermal and zero-point expansion."]}, "run_times": {"this_property": ["r²SCAN+rVV10 relaxation in a fixed cell, 11 runs (21 atoms, 192 k-points): from 11 s (2 steps) to 54 s (8 steps) on 16 vCPUs, summing to 6.0 min.", "r²SCAN+rVV10 single point with band energies, 3 runs (21 atoms, 48 k-points, bands at 83 k-points): 7 to 11 s each on 16 vCPUs (Intel Xeon), summing to 25 s.", "Together these used 1.7 vCPU-hours."]}}